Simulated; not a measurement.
{"formula": "Cr2IrB2", "space_group": "Pnnm", "property": "altermagnetism and spin splitting", "method": {"name": "r²SCAN", "program": "dft", "known_error": "Its classing of a given order agreed with a second analysis for all 137 antiferromagnets in our tests, so it is as sure as the calculated order and structure."}, "notes": ["These values belong to the calculated collinear order, which may well not be the real one, and another order would have others.", "The values leave out spin–orbit coupling.", "The remaining notes are on the crystal's structure and ground state.", "r²SCAN puts the magnetic metals Cr, Fe and Co too low in energy beside many of their compounds, so one that has been made can seem unstable, most of all where that element is among its competing phases.", "r²SCAN can give a metal moments that are too large, or that the real one lacks, and can choose the wrong order."], "structure": {"cell": {"a": 6.988, "b": 9.013, "c": 3.236}, "sites": [["Cr", "4g", 0.0759, 0.1308, 0], ["Cr", "4g", 0.3104, 0.87, 0], ["Ir", "4g", 0.1257, 0.6096, 0], ["B", "4g", 0.3797, 0.2618, 0], ["B", "4g", 0.3824, 0.4586, 0]], "relaxed_in": "r²SCAN", "starting_structure": "a calculated one from the Materials Project"}, "values": {"is_altermagnet": false, "largest_spin_moment_within_a_sphere_μB": 2.4, "best_other_order_less_best_altermagnet_meV_per_magnetic_atom": -37}, "ground_state": {"method": "r²SCAN", "program": "dft", "energy_above_hull_meV_per_atom": 20, "magnetic_order": "antiferromagnetic"}, "notes_on_the_results": {"notes": ["In the calculated order, spins are opposed in all of the Cr1–Cr1 pairs at 2.59 Å and in all of the Cr1–Cr2 pairs at 2.70 Å. An element's sites are numbered as they come in the structure. The real crystal's pattern can be another.", "It isn't an altermagnet, since an inversion takes one spin's atoms to the other's, which makes the two spins' bands the same at every k-point. Of the orders that were searched, the best altermagnet lies 37 meV per Cr higher. That compares the best order of each sort on the structure and k-points of the search's rougher runs, and so leaves out what each gains by relaxing.", "The remaining notes are on the crystal's structure and ground state.", "Another structure of this formula, one from the Materials Project in space group Cmcm, lies 18 meV per atom below the crystal."]}}